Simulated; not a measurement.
{"formula": "TiNiRhAu", "space_group": "Pmmm", "property": "optical response and colour of a metal", "method": {"name": "r²SCAN", "program": "dft", "known_error": "In our tests on 21 metals, its reflectance near 633 nm missed the measured one by 4 percentage points in the median, but by 19 to 28 in copper, TiN and AuAl₂, and in an earlier test by 38 in VN."}, "notes": ["The spectrum is that of independent particles, without local fields or spin–orbit coupling. The free electrons' damping isn't calculated, but taken as 0.1 eV. The transitions between bands are smeared by 0.1 eV, and their lifetimes, which would smooth peaks and dips, are left out.", "A reflectance is a flat surface's at normal incidence, and the colour is that of its mirror reflection in daylight. They and ε are means over polarisations. The film is free-standing and has that mean ε, and the sunlight is AM1.5G. The sphere is far smaller than the wavelength, and a value for a range is a mean over photon energy.", "r²SCAN puts the filled d bands of Au too high, so any transitions from them begin too low, in a true metal by some tenths of an eV.", "The lowest plasmon is taken as the first energy at which ε₁ rises through zero with an ε₂ under 2, or under 5 if that zero is sharp. The strongest peak of energy loss can lie far higher. Over 8 eV ε₁ often grazes zero, so the plasmon can be many eV wide, and another zero could have counted. Its energy hasn't been tested against measurement."], "structure": {"cell": {"a": 3.672, "b": 3.75, "c": 4.062}, "sites": [["Ti", "1a", 0, 0, 0], ["Ni", "1d", 0.5, 0, 0.5], ["Rh", "1f", 0.5, 0.5, 0], ["Au", "1g", 0, 0.5, 0.5]], "relaxed_in": "r²SCAN", "starting_structure": "a calculated one from the Alexandria database"}, "values": {"unscreened_plasma_energy_of_free_electrons_eV": 2.51, "least_unscreened_plasma_energy_over_polarisations_eV": 2.25, "polarisation_of_plasmon_and_onset": "along c", "lowest_plasmon_eV": 12.24, "interband_onset_eV": null, "reflectance_percent": {"450 nm": 67, "550 nm": 67, "633 nm": 65, "650 nm": 65}, "permittivity_at_633_nm": {"ε1": 11, "ε2": 52}, "interband_ε2": {"0.5 eV": 10, "0.75 eV": 20, "1 eV": 34, "1.25 eV": 38, "1.5 eV": 46, "2 eV": 51, "3 eV": 25, "5 eV": 6.1}, "colour_CIELAB": {"L*": 85, "a*": -2, "b*": 0, "C*": 2}, "sunlight_absorbed_by_an_opaque_piece_percent": 36, "daylight_through_a_10_nm_film_percent": 7, "width_of_hyperbolic_range_eV": 0.0, "absorption_of_a_small_sphere_in_water_um2_per_um3": {"400 to 700 nm": 7.0, "700 to 1350 nm": 1.8}, "mean_interband_ε2_from_800_to_2500_nm": 31}, "ground_state": {"method": "r²SCAN", "program": "dft", "energy_above_hull_meV_per_atom": 19, "magnetic_order": "none"}, "notes_on_the_results": {"notes": ["The free electrons' plasma energy is 2.51 eV (2.3 along a, 2.3 along b and 2.9 along c). The plasmon is given for light polarised along c, where the crystal conducts best. That polarisation's ε₁ first rises through zero at 0.38 eV, but with an ε₂ of 22 that is too damped to count as a plasmon. The lowest zero that is sharp, or has little loss, is the plasmon at 12.24 eV.", "Up to 8 eV, the mean ε₂ of the transitions between bands has local peaks of 53 at 1.9 eV and 5.5 at 6.8 eV. For light polarised along c, the ε₂ of the transitions between bands is already over 1 at 0.3 eV, the lowest energy that is looked at, so no onset is given. A clear window, in which it stays under 1 just above the plasmon, is looked for only where the plasmon lies under 5 eV.", "At 633 nm, depending on the polarisation, it reflects 68% along a, 67% along b and 60% along c, a contrast of 8 points.", "The absorption of a small sphere of it in water has no strong, clear peak between 0.5 and 5 eV, but rises to 85 μm² per μm³ by 5 eV. The sphere's plasmon needs ε₁ near −3.5 and a small ε₂.", "From 6.36 eV to 6.66 eV, ε₁ is negative for one polarisation and positive for another, and that is the widest of several such stretches. But to count as hyperbolic it has to be larger in size than ε₂ in both, and no such range is 0.05 eV wide. Within that stretch it comes nearest at 6.44 eV, where ε is −1.7 + 4.6i along a, 0.29 + 4.8i along b and −0.41 + 5.7i along c."]}, "run_times": {"this_property": ["r²SCAN single point with independent-particle optics (4 atoms, 1,080 k-points, 540-point k-mesh for the optics, 69 bands, k·p interpolation between the k-points): 51 s on 4 vCPUs (AMD EPYC)."]}}